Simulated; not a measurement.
{"formula": "TlAlThS4", "space_group": "P2_1/m", "property": "electric field gradients and quadrupole couplings", "method": {"name": "r²SCAN+rVV10", "program": "dft", "known_error": "In our tests on 74 crystals, 83 quadrupole couplings of various elements lay typically 10% from the measured ones, and within 25% four times in five, though small ones can be far off."}, "notes": ["The gradients are for atoms at rest. Vzz is the tensor's principal value of largest size. A coupling is the size of eQVzz/h, for the isotope's tabulated quadrupole moment Q (Stone, IAEA, INDC(NDS)-0833, 2021). A site's number counts its element's sites in the structure's order.", "Spin–orbit coupling is left out, which can move the gradients at and beside Tl and Th. In our tests it moved some heavy elements' by next to nothing, and Bi's in Bi₂Se₃ by over half.", "We haven't compared a gradient at Tl and Th with measurement, so the known error doesn't cover it.", "The remaining notes are on the crystal's structure and ground state.", "The gap in r²SCAN+rVV10 is typically 20 to 30% too narrow, by our tests."], "caution": "Some of these results are doubtful; see the notes after them.", "structure": {"cell": {"a": 6.574, "b": 6.549, "c": 8.689, "beta": 108.57}, "sites": [["Tl", "2e", 0.2297, 0.25, 0.4361], ["Al", "2e", 0.7178, 0.25, 0.8149], ["Th", "2e", 0.2659, 0.25, 0.9435], ["S", "2e", 0.921, 0.25, 0.6557], ["S", "2e", 0.9284, 0.25, 0.0765], ["S", "4f", 0.4874, 0.5086, 0.7862]], "relaxed_in": "r²SCAN+rVV10", "starting_structure": "a calculated one from the Alexandria database"}, "values": {"sites": {"Tl": {"Vzz_1e21_V_per_m2": 5.28, "asymmetry": 0.62}, "Al": {"Vzz_1e21_V_per_m2": -1.48, "asymmetry": 0.1, "Vzz_axis": "at 18° to its shortest bond (to S)", "isotope": "27Al", "quadrupole_coupling_size_MHz": 5.26, "highest_NQR_line_MHz": 1.57}, "Th": {"Vzz_1e21_V_per_m2": 32.6, "asymmetry": 0.65, "isotope": "229Th", "quadrupole_coupling_size_MHz": 2454, "highest_NQR_line_MHz": 688}, "S1": {"Vzz_1e21_V_per_m2": 5.3, "asymmetry": 0.22, "isotope": "33S", "quadrupole_coupling_size_MHz": 8.9, "highest_NQR_line_MHz": 4.48}, "S2": {"Vzz_1e21_V_per_m2": 3.58, "asymmetry": 0.94, "isotope": "33S", "quadrupole_coupling_size_MHz": 6.02, "highest_NQR_line_MHz": 3.42}, "S3": {"Vzz_1e21_V_per_m2": 2.22, "asymmetry": 0.4, "isotope": "33S", "quadrupole_coupling_size_MHz": 3.72, "highest_NQR_line_MHz": 1.91}}}, "ground_state": {"method": "r²SCAN+rVV10", "program": "dft", "energy_above_hull_meV_per_atom": 68, "magnetic_order": "none"}, "notes_on_the_results": {"notes": ["By Löwdin's projections, Al's p orbital along the axis of Vzz holds 0.61 electrons, and the two across it 0.56 each on average. These counts move charge from anions to cations, so they compare only between sites with like neighbours, and to about 0.03 electron. In our tests an imbalance of under 0.2 electron followed the gradient poorly.", "Where the asymmetry is near 1, Vzz's sign and axis say little."]}, "run_times": {"this_property": ["r²SCAN+rVV10 single point with electric field gradients (14 atoms, 120 k-points): 14 s on 16 vCPUs (Intel Xeon).", "r²SCAN+rVV10 single point (14 atoms, 120 k-points): 19 s on 16 vCPUs (Intel Xeon).", "Together these used 8.8 vCPU-minutes."]}}